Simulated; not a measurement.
{"formula": "Rb3NaCr2O8", "space_group": "P-3m1", "property": "refractive index and optical absorption", "method": {"name": "r²SCAN by independent particles, moved to HSE06's gap, without excitons, local fields, phonons or spin–orbit coupling", "program": "dft", "known_error": "In our tests on 54 crystals with direct gaps over 1.2 eV, it missed the refractive index measured below the gap by 3% on average, while Abbe numbers were about a quarter too high, and absorption near the edge was often only half the measured."}, "notes": ["The chromate ion also absorbs light below this gap, by an excitation within the ion, so the gap is no edge of absorption. The onsets and the Abbe number are then too high, and the index too low.", "The onsets share the error of HSE06's gap. We have no test on chromates, and in our tests on 35 oxides of other early transition metals with wide gaps, HSE06 lay 1.0 eV above the measured edge of absorption on average.", "The remaining notes are on the crystal's structure and ground state.", "In a chromate or an alkali metal's vanadate, the gap in r²SCAN can be too wide, as four were by 15 to 23% in our tests."], "structure": {"cell": {"a": 5.952, "c": 7.759}, "sites": [["Rb", "1a", 0, 0, 0], ["Rb", "2d", "1/3", "2/3", 0.3324], ["Na", "1b", 0, 0, 0.5], ["Cr", "2d", "1/3", "2/3", 0.767], ["O", "2d", "1/3", "2/3", 0.9758], ["O", "6i", 0.1833, 0.8167, 0.6929]], "relaxed_in": "r²SCAN", "starting_structure": "a calculated one, made by putting other elements into a structure from the Materials Project or the Crystallography Open Database and relaxing it with the learned potential PET-OMat"}, "values": {"refractive_index_at_long_wavelengths": 1.84, "electronic_permittivity": 3.37, "refractive_index_at_589_nm": 1.89, "refractive_index_at_589_nm_by_polarisation": {"across c": 1.88, "along c": 1.91}, "birefringence_at_long_wavelengths": 0.035, "birefringence_at_589_nm": 0.038, "abbe_number": 21, "onset_of_direct_absorption_at_1_per_μm_eV": 4.57, "onset_above_band_gap_eV": 0.03, "onset_of_direct_absorption_at_10_per_μm_eV": 4.65, "direct_absorption_at_589_nm_per_μm": 0, "efficiency_of_an_ideal_solar_cell_0.5_μm_thick_by_direct_absorption_percent": 0.0}, "ground_state": {"method": "r²SCAN", "program": "dft", "energy_above_hull_meV_per_atom": 0, "magnetic_order": "none"}, "notes_on_the_results": {"notes": ["Every transition is moved up by 1.18 eV, which makes the least direct gap 4.54 eV, as in HSE06. That is also its band gap.", "The transition across r²SCAN's least direct gap, at M, is forbidden or nearly so: its Kane energy 2|p|²/m is under 0.01 eV. The first transition at that point whose mean Kane energy is 1 eV or more lies 2.83 eV higher.", "The polarisations' onsets lie close together: their spread, from where one reaches 1 per μm to where all do, is 0.05 eV.", "Up to 12 eV, the mean ε₂, smoothed by 0.1 eV, has 7 peaks, of which the lowest in energy and the most prominent are 7.1 at 4.9 eV, 4.9 at 6.7 eV, 5.9 at 8.0 eV and 3.4 at 9.8 eV."]}, "run_times": {"this_property": ["HSE06 single point with band energies (14 atoms, 36 k-points, bands at 3 k-points): 16 s on 16 vCPUs (AMD EPYC).", "r²SCAN single point with independent-particle optics, 2 runs (14 atoms, 100 k-points): 16 s (1 k-point for the optics, 35 empty bands) and 4.7 min (59 empty bands, k·p interpolation between the k-points) on 4 vCPUs (Intel Xeon).", "Together these used 24 vCPU-minutes."]}}